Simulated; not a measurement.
{"fragment": "cyclo[CH2CH2CHCHCH]", "formula": "C5H7", "face": "tetragonal MoSi₂(112)", "about": "Part of a network of reactions for the thermal atomic layer deposition of MoSi2 on itself. The slab was cut from the crystal at rev-vdW-DF2's lattice (a = 3.215, c = 7.867 Å), and is 8.3 Å thick, with its lowest 57% of atoms held and Si outermost. In rev-vdW-DF2 it had the lowest surface energy of 19 endings of 9 low-index faces that aren't polar, each in its smallest cell, at chemical potentials midway between those of the film's equilibria with its two neighbouring solids. In rev-vdW-DF2's tests of this slab with Cl, CO and an adatom, a finer k-mesh than the energies' moved an energy of adsorption by up to 0.02 eV (1.8%), a wider cell (where the site was the same) by 0.03 eV (2.3%), and more held layers by 0.09 eV (7.4%), where the percentages are of those energies' mean size. Its outer atoms shift off their symmetric places, in patterns that lie within 0.02 eV a cell of one another. The film is taken to be this form of the crystal, though it may grow in another, or be amorphous.", "method": "Plane-wave PAW DFT. rev-vdW-DF2 made the structures and vibrations, from starts that learned potentials proposed, and r²SCAN+rVV10, optB88-vdW and RPBE are single points on those structures. optB88-vdW is close kin to rev-vdW-DF2, so their agreement shows little, and RPBE has no dispersion, so it binds large fragments too weakly. A star marks what is adsorbed. Each fragment is alone in its cell on a clean face, where a film that grows is crowded and rough. Energies are electronic, with no zero-point energy unless they say so. The slab is Mo24Si60, with its lowest 48 atoms held, in a cell of 1.24 nm² by 25 Å, with a dipole correction. Its k-mesh is 2×2 shifted for structures and 3×3 for energies, which are extrapolated from a Gaussian smearing of 0.2 eV. Each energy had a search for lower electronic states. rev-vdW-DF2's also tested for a magnet, and the other methods have spin only where it found one. Free molecules and solids were relaxed in rev-vdW-DF2 too, in cells and meshes of their own, and each method has one cutoff for them and the slab. Atoms count as bonded within 1.22 times the sum of their covalent radii plus 0.1 Å, and hollows of different stacking aren't told apart. Wavenumbers are with the slab held still, so by the reduced mass the stretch of a bond to one of its atoms is too low, by up to about half where that atom is much the lighter.", "search": "The learned potential PET-MAD relaxed 112 starts, which were made by docking it at random sites. It then tried 96 changes to the lowest. Another learned potential relaxed 144 more starts. DFT relaxed 5 of the proposed structures.", "known_errors": ["Against 9 binding energies of H, O and small molecules on Ru, Rh and Ir, derived from measurements, the mean absolute error was 0.33 eV (29% of the mean size) in rev-vdW-DF2, 0.49 (43%) in r²SCAN+rVV10, 0.33 (29%) in optB88-vdW and 0.29 (25%) in RPBE. In rev-vdW-DF2, all of them were too strong. RPBE's error is mostly that of NH₃ and two alkanes, which it binds too weakly or not at all. In rev-vdW-DF2, 7 differences between them of over 0.2 eV (0.61 on average) were 25% off, and 100% had the right sign. So rev-vdW-DF2 missed our pass mark (0.2 eV and 25%, with differences under 50% off and 85% right in sign). Trends between faces are barely tested. No measured case had a halogen, a precursor or a large ligand, or was on Mo or a compound.", "A random 75 early fragments were searched again, about three times as hard and from another seed. In rev-vdW-DF2 that found a state over 0.1 eV lower (3% of a mean formation energy) in 6 of them, by at most 0.8 eV. The larger ones among them had had about 50 to 65 starts on PET-MAD, where later ones have 112."], "formation_energy_eV": {"reaction": "5 CH4(g) → cyclo[CH2CH2CHCHCH]* + 6.5 H2(g)", "rev-vdW-DF2": 3.9, "r²SCAN+rVV10": 4.44, "optB88-vdW": 3.84, "RPBE": 5.43, "range": "1.59 eV, 36% of their mean size (0.60 eV without RPBE)", "signs": "agree"}, "in_rev-vdW-DF2": {"bonded": "C to 1 Si (×3)", "bonds_to_the_slab_Å": {"C1–Si(s)": [1.95], "C3–Si(s)": [1.96], "C11–Si(s)": [1.96]}, "own_bonds_Å": {"C1–C3": 1.56, "C3–C5": 1.54, "C5–C8": 1.54, "C1–C11": 1.57, "C8–C11": 1.55}, "bader_charge_e": -1.7, "bader_charges_e": {"C1": -0.6, "C3": -0.58, "C5": 0.04, "C8": 0.03, "C11": -0.58}, "work_function_eV": {"clean": 4.58, "with_it": 4.17}, "largest_move_of_a_slab_atom_Å": 1.2, "poses_and_their_eV_above_it_on_the_structures_mesh": [["C to 1 Si (×3)", 0.0], ["C to 1 Si", 0.08], ["C to 1 Si", 0.14], ["C to 1 Si (×3)", 0.3]], "structure_Å": "C1 0.00 0.00 1.87; H2 0.47 0.53 2.72; C3 0.31 -1.52 1.98; H4 1.30 -1.67 2.44; C5 -0.82 -2.07 2.88; H6 -1.02 -3.14 2.72; H7 -0.52 -1.95 3.93; C8 -2.06 -1.20 2.59; H9 -2.74 -1.73 1.89; H10 -2.66 -1.03 3.50; C11 -1.56 0.13 1.98; H12 -1.81 0.99 2.62; Si(s) 0.72 0.78 0.23; Si(s) 0.49 -2.28 0.19; Si(s) -2.27 0.52 0.19"}, "notes_on_the_results": {"doubts": ["It moves an atom of the slab by 1.2 Å, so it doesn't simply lie on the face as that was cut."]}, "run_times": ["a search for a fragment's poses with the learned potential PET-MAD (96 atoms): 1,094 s on 16 vCPUs (Intel Xeon).", "relaxations with a learned potential, and not DFT (96 atoms): 22 s on one shared H100.", "rev-vdW-DF2 relaxation of a slab, 6 runs (84 to 96 atoms): 23 to 652 s each on 16 vCPUs (AMD EPYC, Intel Xeon).", "rev-vdW-DF2 single point on a slab, with a search for lower electronic states, 4 runs (84 to 96 atoms): 16 to 571 s each on 16 vCPUs (AMD EPYC, Intel Xeon).", "r²SCAN+rVV10 single point on a slab, with a search for lower electronic states, 2 runs (84 to 96 atoms): 92 to 108 s each on 16 vCPUs (AMD EPYC).", "optB88-vdW single point on a slab, with a search for lower electronic states, 2 runs (84 to 96 atoms): 29 to 45 s each on 16 vCPUs (AMD EPYC, Intel Xeon).", "RPBE single point on a slab, with a search for lower electronic states, 2 runs (84 to 96 atoms): 40 to 41 s each on 16 vCPUs (AMD EPYC).", "rev-vdW-DF2 force constants of an adsorbate by finite differences in the DFT code, 2 runs (96 atoms): 1,397 to 1,758 s each on 16 vCPUs (Intel Xeon)."]}